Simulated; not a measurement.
{"formula": "ReCl3", "space_group": "R-3m", "property": "relaxed structure and ground state", "method": {"name": "r²SCAN0", "program": "dft", "in_general": "The crystal is relaxed with density functional theory in a plane-wave PAW code, using r²SCAN0, a hybrid of r²SCAN with a quarter of exact exchange, with spin. DFT starts from a learned potential's guess (PET-MAD or PET-OMat) where that lies near the starting structure, and from the starting structure too where the guess goes far. A few collinear magnetic orders are tried wherever a moment survives, and the relaxation keeps the starting symmetry unless such an order lowers it. All this is at 0 K, for perfectly ordered crystals, without zero-point energy, spin–orbit coupling, a Hubbard U or long-range dispersion forces. Here r²SCAN relaxes each crystal first and searches its magnetic orders. r²SCAN0 then relaxes it again on a coarser k-mesh, and its energy is corrected to the usual mesh by the change that r²SCAN shows between the two. In HSE06, where we tested it, that leaves an error of about 2 meV per atom in an insulator, and up to 20 in a metal. Where both functionals give a crystal no moments and a gap of over 0.15 eV, and r²SCAN shows that the coarser mesh displaces its structure, that is corrected in the same way.", "caveats": ["Here k is in the reciprocal axes of the conventional cell. r²SCAN0 is meant for wide gaps. In our tests, those that it put under 5 eV were 0.8 eV too wide on average."]}, "structure": {"cell": {"a": 10.228, "c": 21.906}, "sites": [["Re", "18h", 0.0777, 0.9223, 0.2781], ["Cl", "18h", 0.1055, 0.8945, 0.1784], ["Cl", "18h", 0.1063, 0.8937, 0.3836], ["Cl", "18h", 0.156, 0.844, 0.7206]], "relaxed_in": "r²SCAN0", "starting_structure": "a measured one from the Crystallography Open Database", "before_relaxation": {"space_group": "R-3m", "cell": {"a": 10.33, "c": 20.36}, "sites": [["Re", "18h", 0.0803, 0.9197, 0.2738], ["Cl", "18h", 0.0957, 0.9043, 0.1622], ["Cl", "18h", 0.1041, 0.8959, 0.3898], ["Cl", "18h", 0.1585, 0.8415, 0.7213]]}}, "values": {"volume_Å3_per_atom": 27.56, "density_g_per_cm3": 4.41, "formation_energy_eV_per_atom": -0.867, "band_gap_eV": 2.49, "least_direct_gap_eV": 2.54, "magnetic_order": "none"}, "measured": ["Measured at an unlisted temperature: a = 10.330 Å and c = 20.360 Å (Cotton and Mague, Inorganic Chemistry 3, 1402, 1964; COD 4343759). The relaxed volume is 5.5% larger. In the measured cell, the relaxed fractional coordinates put the farthest atom 0.37 Å from its measured place. One Re atom's 2 nearest Re in the measured crystal lie at a mean of 2.49 Å, and in the relaxed one the same atoms lie at a mean of 2.38 Å. Either the calculation or the measurement may be at fault, since published coordinates are often much less sure than the cell."], "notes_on_the_results": {"notes": ["Relaxed ReCl₃: space group R-3m, 24 atoms in the primitive cell, 27.56 Å³ per atom, 4.41 g/cm³", "Neighbours: Re has 5 Cl at 2.24 to 2.65 Å and 2 Re at 2.38 Å. Cl1 has 1 Re at 2.24 Å. Cl2 has 2 Re at 2.37 and 2.65 Å (105° apart). Cl3 has 2 Re at 2.39 Å (60° apart).", "The strongest bonds, judged by their lengths, form layers, and the shortest contact between those is Cl–Cl at 3.86 Å.", "DFT ends in this structure both from the starting structure and from a learned potential's guess. Those two relaxations were in r²SCAN, from whose result r²SCAN0 went on.", "Formation energy: −0.867 eV per atom, from hcp Re (space group P6_3/mmc) and Cl₂ molecules.", "Magnetism: no moments. No lower state with moments came from a search in r²SCAN.", "r²SCAN had relaxed the crystal to 27.68 Å³ per atom.", "Band gap (r²SCAN0): 2.49 eV, indirect, from a point near k = (0.35, 0.29, 0.47) to the zone-boundary point k = (0, 0, 1.5). The least direct gap is 2.54 eV, at a point near k = (0.25, 0.5, 0.4). On this structure r²SCAN's gap is 1.20 eV, and its least direct gap is 1.24 eV. Here k is in the reciprocal axes of the conventional cell. r²SCAN0 is meant for wide gaps. In our tests, those that it put under 5 eV were 0.8 eV too wide on average."]}, "run_times": {"this_calculation": ["r²SCAN single point, 5 runs (24 atoms): from 9 s (16 k-points, light settings) to 25 s (4×4×4 k-mesh) on 4 vCPUs (AMD EPYC), summing to 89 s.", "r²SCAN single point (24 atoms, 16 k-points, spin-polarised, light settings): 19 s on 16 vCPUs (AMD EPYC).", "r²SCAN relaxation, 4 runs (24 atoms): from 6 s (3×3×3 k-mesh, 4 steps) to 16 s (3×3×3 k-mesh, 8 steps) on 16 vCPUs (AMD EPYC), summing to 39 s.", "r²SCAN0 relaxation (24 atoms, 2×2×2 k-mesh, 6 steps): 1.8 min on 16 vCPUs (Intel Xeon).", "r²SCAN single point with band energies, 3 runs (24 atoms, 3×3×3 k-mesh): from 6 s (bands at 15 k-points) to 11 s (bands at 40 k-points) on 16 vCPUs, summing to 26 s.", "r²SCAN0 single point with band energies (24 atoms, 3×3×3 k-mesh, bands at 3 k-points): 75 s on 32 vCPUs (AMD EPYC).", "Together these used 97 vCPU-minutes."]}}